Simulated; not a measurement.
{"formula": "Cs7Au5O2", "space_group": "Immm", "property": "Seebeck coefficient against doping and temperature", "of": {"carriers": "electrons"}, "method": {"name": "Boltzmann equation at a constant relaxation time, on r²SCAN's bands with spin–orbit coupling", "program": "The DFT code and BoltzTraP2 26.3.1", "known_error": "In our tests on 18 doped crystals with gaps under 1 eV in r²SCAN, it missed 76 measured coefficients by 24 μV/K in the median, and nine in ten by under 100. Our checks add no k-points between the lines that a note describes, so a value can occasionally be off by several times what they show, above all where many bands cross near an edge, as in a supercell."}, "notes": ["Each mass is that of one parabolic band with as many electrons and the same conductivity or Seebeck coefficient. Those are of the electrons alone, and count the undoped crystal's own among them.", "The values without an axis are for grains of all orientations side by side.", "While one sign of carrier conducts, the coefficient depends on how the relaxation time changes with energy, and not on its length. The second set of values has scattering in proportion to the density of states, which in doped crystals missed measurements by more, nearly always falling short, and sometimes had the wrong sign.", "The highest power factor is sought among the dopings of 10¹⁷ to 10²¹ per cm³ that give the coefficient the carriers' own sign, and leave the Fermi level within 0.5 eV of the gap.", "Doping only moves the Fermi level in the static crystal's bands, which is crude at 10²¹ per cm³. Phonon drag and polarons are left out, and whether the crystal can be so doped or so heated isn't calculated.", "The remaining notes are on the crystal's structure and ground state.", "In an intermetallic compound, boride, carbide or silicide of a transition metal, the gap in r²SCAN can be too wide as well as too narrow.", "With spin–orbit coupling a gap in r²SCAN is usually too narrow, so it needn't be nearer the real one than the gap without."], "caution": "Some of these results are doubtful; see the notes after them.", "structure": {"cell": {"a": 6.03, "b": 9.663, "c": 17.235}, "sites": [["Cs", "2a", 0, 0, 0], ["Cs", "4h", 0, 0.2093, 0.5], ["Cs", "8l", 0, 0.2801, 0.1687], ["Au", "2d", 0.5, 0, 0.5], ["Au", "4i", 0, 0, 0.3133], ["Au", "4j", 0.5, 0, 0.1467], ["O", "4g", 0, 0.2918, 0]], "relaxed_in": "r²SCAN", "starting_structure": "a measured one from the Crystallography Open Database"}, "values": {"net_doping_per_cm3": [1e+18, 1e+19, 1e+20, 1e+21], "seebeck_coefficient_microvolt_per_K": {"300 K": [-442, -257, -114, -24], "600 K": [-563, -367, -186, -54], "900 K": [-570, -426, -236, -80]}, "seebeck_coefficient_with_scattering_by_density_of_states_microvolt_per_K": {"300 K": [-342, -157, -54, 3], "600 K": [-462, -269, -105, 0], "900 K": [-505, -336, -153, -15]}, "seebeck_coefficient_by_axis_microvolt_per_K": {"a": {"300 K": [-462, -276, -119, -11], "600 K": [-570, -373, -186, -39], "900 K": [-534, -422, -231, -68]}, "b": {"300 K": [-430, -246, -114, -38], "600 K": [-567, -372, -198, -69], "900 K": [-601, -441, -253, -93]}, "c": {"300 K": [-434, -250, -106, -5], "600 K": [-543, -347, -162, -32], "900 K": [-575, -400, -208, -64]}}, "conductivity_over_relaxation_time_1e18_per_ohm_m_s": {"300 K": [0.064, 0.63, 5.8, 31], "600 K": [0.054, 0.54, 5.0, 29], "900 K": [0.058, 0.44, 4.1, 27]}, "conductivity_over_relaxation_time_by_axis_1e18_per_ohm_m_s": {"a": {"300 K": [0.063, 0.65, 6.8, 34], "600 K": [0.061, 0.61, 5.8, 31], "900 K": [0.068, 0.5, 4.7, 28]}, "b": {"300 K": [0.082, 0.79, 6.7, 50], "600 K": [0.067, 0.66, 6.2, 46], "900 K": [0.075, 0.57, 5.4, 41]}, "c": {"300 K": [0.045, 0.44, 3.9, 11], "600 K": [0.035, 0.35, 3.0, 11], "900 K": [0.033, 0.25, 2.3, 11]}}, "undoped_seebeck_coefficient_microvolt_per_K": {"600 K": -724, "900 K": -534}, "undoped_seebeck_coefficient_with_scattering_by_density_of_states_microvolt_per_K": {"600 K": -805, "900 K": -551}, "undoped_seebeck_coefficient_by_axis_microvolt_per_K": {"a": {"600 K": -545, "900 K": -412}, "b": {"600 K": -821, "900 K": -613}, "c": {"600 K": -910, "900 K": -638}}, "undoped_conductivity_over_relaxation_time_1e18_per_ohm_m_s": {"600 K": 0.00084, "900 K": 0.03}, "undoped_conductivity_over_relaxation_time_by_axis_1e18_per_ohm_m_s": {"a": {"600 K": 0.001, "900 K": 0.037}, "b": {"600 K": 0.00099, "900 K": 0.037}, "c": {"600 K": 0.00049, "900 K": 0.016}}, "undoped_carriers_of_each_sign_per_cm3": {"600 K": 1.4e+16, "900 K": 6.1e+17}, "fermi_level_above_the_conduction_band_bottom_eV": {"300 K": [-0.06, 0.01, 0.11, 0.32], "600 K": [-0.19, -0.07, 0.07, 0.31], "900 K": [-0.34, -0.18, 0.02, 0.28]}, "conductivity_mass_in_electron_masses": {"300 K": [0.44, 0.45, 0.49, 0.9], "600 K": [0.52, 0.52, 0.56, 0.96], "900 K": [0.64, 0.64, 0.68, 1.1]}, "seebeck_mass_in_electron_masses": {"300 K": [0.67, 0.72, 0.91, 0.81], "600 K": [0.86, 0.87, 0.92, 0.91], "900 K": [0.92, 0.92, 0.94, 0.93]}, "highest_power_factor_over_relaxation_time_1e10_W_per_m_K2_s": {"300 K": 7.5, "600 K": 18, "900 K": 26}, "doping_at_that_power_factor_per_cm3": {"300 K": 9e+19, "600 K": 2e+20, "900 K": 3e+20}, "seebeck_coefficient_at_that_power_factor_microvolt_per_K": {"300 K": -118, "600 K": -152, "900 K": -167}, "gap_of_these_bands_eV": 0.96}, "ground_state": {"method": "r²SCAN", "program": "dft", "energy_above_hull_meV_per_atom": 0, "magnetic_order": "none"}, "notes_on_the_results": {"notes": ["The undoped crystal's own electrons and holes change the coefficient by 10 μV/K or more up to 10¹⁸ per cm³ at 900 K, and the second set's often at heavier doping and lower temperature too. Those values hang on the gap, and on giving electrons and holes the same relaxation time. r²SCAN usually makes a gap too narrow. HSE06 gives these bands a gap of 1.71 eV.", "The bands have a gap of 0.96 eV, against a gap of 1.06 eV without spin–orbit coupling.", "Within 0.3 eV of their bottom, the conduction bands have minima at the zone-boundary point k = (0, 0, 1) (one valley) and at a point near k = (0.54, 0, 0.01) (2 valleys, 0.06 eV higher). Here k is in the reciprocal axes of the conventional cell. Valleys with a barrier of under 15 meV between them count as one. Where two bands cross, the interpolation can make the crossing look like a valley.", "The sums count the calculated bands' states within 1.2 eV of the band edges, with BoltzTraP2's limit on the Fermi function's argument (fd._FD_XMAX) set to 60. For the second set, our script finds the mean squared velocity at each energy in bins of 0.005 meV, on up to eight randomly shifted k-meshes.", "BoltzTraP2 interpolated the bands from 180 k-points that symmetry leaves distinct, and misses further points near the edges by about 4 meV. The crystal's lattice planes lie up to 8.6 Å apart, so each k-point near a band edge was put on a line of 16 across the zone, at right angles to those planes. As a check, the sums were repeated with lines of half as many, and with a Fourier series that is smoother from one line to the next, each time with other random shifts. That changes the given tables of Seebeck coefficients and conductivities by 4% or less, with a coefficient's size taken as at least 86 μV/K and at most 500.", "The undoped values hang on the gap, and the coefficient above all on the assumption that electrons and holes have the same relaxation time. At 600 K they hold only for a perfect crystal, since a real one's defects can outnumber so few carriers. At 300 K so few carriers cross the gap that they aren't given."]}, "run_times": {"this_property": ["r²SCAN+SOC single point with band energies, 3 runs (14 atoms, 24 k-points): from 38 s (bands at 22 k-points) to 2.2 min (bands at 77 k-points) on 16 vCPUs (Intel Xeon), summing to 3.5 min.", "r²SCAN+SOC single point with band energies (14 atoms, 24 k-points, bands at 113 k-points): 99 s on 16 vCPUs (Intel Xeon).", "BoltzTraP2, band interpolation and Boltzmann transport, 3 runs (14 atoms, 8 bands): from 8 s to 12 s (both of those: 180 irreducible k-points) on 4 vCPUs (Intel Xeon), summing to 28 s.", "BoltzTraP2, band interpolation and search for valleys (14 atoms, 8 bands, 73 irreducible k-points): 3 s on 4 vCPUs (AMD EPYC).", "Together these used 84 vCPU-minutes."]}}